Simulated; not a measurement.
{"material": "amorphous Hf₀.₇Ga₀.₃O₁.₅₉N₀.₁₈ on GaN", "family": "amorphous insulators on GaN and silicon carbide", "design": {"channel": "GaN", "host": "Hf", "guest": "Ga", "share": 0.3, "nitrogen": 0.1}, "what": "one cell of amorphous Hf₀.₇Ga₀.₃O₁.₅₉N₀.₁₈", "formula": "Ga11Hf26N7O58", "method": "Quenched from the melt with the learned potential PET-MAD, which also gave the vibrations, and relaxed with its cell in r²SCAN (our DFT code). The gap with vibrations is from one snapshot, so its difference from the gap at rest is noisy. A gap is at Γ. It passes over one filled level for every 20 anions, and up to as many empty ones that are spread over fewer than ten atoms. The optical permittivity is from r²SCAN in VASP.", "check_against_measurements": {"summary": "Barriers for holes were compared with 18 photoemission values from three groups, mostly of simple oxides on GaN. A change of insulator within one group's values was 0.63 eV off, against 1.03 eV for predicting no change, but among the metal oxides alone it was hardly better than predicting no change. Barriers for electrons failed the same check (1.6 eV off, no better than no change), and oxynitrides, the interface's own dipole and the other properties are unchecked.", "properties": {"barrier for holes": {"bar": "missed, with an error in a change of 0.63 eV, where 0.5 was allowed and predicting no change gives 1.03", "least_change_taken_as_resolved": "0.65 eV"}}, "failed": {"barrier for electrons": "an error in a change of 1.63 eV, against a bar of 0.50 and 1.60 for predicting no change"}}, "known_limit": "Against 12 measured cases on GaN and SiC, ten of this method's conduction edges were within about 0.8 eV, as often high as low. MgO's was about 3 eV too low, and that of an oxide of Al and Ti 1.5 eV too high. So a change in the barrier for electrons between insulators was no better than predicting none.", "caveats": ["By our own rule, a cell is partly crystallised if its cations' strongest Bragg peak is over half a perfect crystal's. Glassy ones have 0.15 to 0.4 of it, and some lie between.", "The hybrid's gaps of these glasses can miss those of real films by about 2 eV either way. Silica's is 9.9 eV against a measured 8.9 (Afanas'ev and Stesmans, 2000), and MgO's barriers on GaN are 2.3 eV for holes and 0.1 for electrons, against a measured 1.2 and 2.8 (Supardan and colleagues, 2019)."], "quench_ps": 14.4, "partly_crystallised": false, "density_g_cm3": 7.907, "optical_permittivity_zz": 4.072, "gap_ev": {"r2scan": 3.746, "hse06": 4.69, "dielectric_dependent_pbe0": 5.394, "dielectric_dependent_pbe0_with_vibrations": 5.242}, "cations": {"Ga": {"anions_around": 4.091, "median_bond_angstrom": 1.888}, "Hf": {"anions_around": 6.154, "median_bond_angstrom": 2.106}}, "largest_force_left_ev_angstrom": 0.029, "structure_from_learned_potential": {"lattice_angstrom": [[11.103, 0.0, 0.0], [0.0, 11.103, 0.0], [0.0, 0.0, 11.103]], "sites_fractional": [["O", 0.9054, 0.2809, 0.0712], ["O", 0.889, 0.7998, 0.8494], ["Hf", 0.6915, 0.9735, 0.3237], ["N", 0.3172, 0.1432, 0.1816], ["Hf", 0.3857, 0.7625, 0.9945], ["O", 0.2933, 0.2516, 0.9173], ["N", 0.7088, 0.9997, 0.9021], ["O", 0.0696, 0.7951, 0.2564], ["O", 0.5323, 0.1881, 0.0162], ["Hf", 0.9731, 0.9171, 0.1459], ["Ga", 0.7637, 0.7067, 0.2726], ["Ga", 0.8851, 0.1043, 0.4909], ["O", 0.5225, 0.806, 0.8318], ["O", 0.3496, 0.775, 0.3955], ["Ga", 0.614, 0.2969, 0.9207], ["O", 0.8137, 0.3621, 0.2681], ["O", 0.0685, 0.2967, 0.3067], ["Ga", 0.5912, 0.0274, 0.0218], ["Hf", 0.7129, 0.1004, 0.7237], ["O", 0.0622, 0.6805, 0.7725], ["O", 0.8459, 0.0679, 0.1284], ["O", 0.8218, 0.8524, 0.2195], ["Hf", 0.516, 0.68, 0.4406], ["O", 0.1907, 0.4441, 0.8001], ["Hf", 0.4065, 0.9337, 0.4744], ["O", 0.8265, 0.6768, 0.4273], ["Hf", 0.1436, 0.0006, 0.5767], ["Hf", 0.141, 0.5587, 0.6586], ["O", 0.3152, 0.9294, 0.6346], ["O", 0.4419, 0.9375, 0.0192], ["O", 0.0522, 0.1159, 0.4709], ["O", 0.0551, 0.0639, 0.2248], ["N", 0.0612, 0.8454, 0.5309], ["O", 0.554, 0.0153, 0.4327], ["Hf", 0.1611, 0.7494, 0.3978], ["Ga", 0.7717, 0.5513, 0.5473], ["O", 0.5449, 0.2809, 0.2671], ["Ga", 0.691, 0.2787, 0.3482], ["Hf", 0.8736, 0.1321, 0.9635], ["Hf", 0.8842, 0.8061, 0.5492], ["Hf", 0.3375, 0.4284, 0.9103], ["O", 0.8922, 0.4365, 0.4948], ["Hf", 0.8918, 0.6181, 0.8274], ["N", 0.5205, 0.4131, 0.8384], ["O", 0.0743, 0.6146, 0.4925], ["Hf", 0.9191, 0.2025, 0.2343], ["Hf", 0.0763, 0.852, 0.868], ["Hf", 0.3807, 0.7752, 0.7185], ["Hf", 0.8416, 0.4606, 0.1151], ["O", 0.7133, 0.6474, 0.8883], ["O", 0.9709, 0.5416, 0.2309], ["O", 0.4928, 0.6542, 0.1011], ["O", 0.2066, 0.0043, 0.9534], ["O", 0.4095, 0.609, 0.8899], ["O", 0.3137, 0.2258, 0.4404], ["O", 0.2951, 0.6421, 0.6353], ["O", 0.5738, 0.1998, 0.6863], ["O", 0.9693, 0.4567, 0.7358], ["N", 0.8552, 0.1781, 0.6385], ["O", 0.7408, 0.4316, 0.6773], ["O", 0.445, 0.425, 0.0677], ["O", 0.0242, 0.2386, 0.8796], ["Hf", 0.1717, 0.1435, 0.8434], ["Ga", 0.258, 0.2964, 0.5817], ["O", 0.6044, 0.5678, 0.546], ["Hf", 0.5673, 0.3778, 0.6578], ["O", 0.397, 0.391, 0.5835], ["O", 0.7346, 0.601, 0.1535], ["Hf", 0.5823, 0.5534, 0.9749], ["O", 0.6075, 0.3402, 0.475], ["O", 0.0835, 0.9927, 0.7501], ["O", 0.2681, 0.7126, 0.1174], ["O", 0.219, 0.1678, 0.6712], ["O", 0.7527, 0.2261, 0.8587], ["O", 0.4483, 0.5405, 0.3461], ["O", 0.1876, 0.579, 0.2922], ["O", 0.4971, 0.8016, 0.5749], ["O", 0.0434, 0.7784, 0.0341], ["O", 0.6244, 0.7795, 0.3424], ["O", 0.2453, 0.9935, 0.4108], ["Ga", 0.4332, 0.2636, 0.143], ["Hf", 0.0417, 0.4639, 0.3855], ["O", 0.8264, 0.666, 0.6592], ["O", 0.7495, 0.9162, 0.6711], ["O", 0.3251, 0.3726, 0.2524], ["N", 0.9678, 0.5257, 0.9822], ["Hf", 0.3491, 0.5438, 0.1857], ["O", 0.2188, 0.4993, 0.0481], ["Hf", 0.437, 0.3607, 0.3959], ["Ga", 0.3206, 0.0393, 0.0609], ["Hf", 0.7066, 0.8333, 0.8235], ["Ga", 0.043, 0.407, 0.886], ["N", 0.7875, 0.1426, 0.3556], ["O", 0.1422, 0.4056, 0.542], ["O", 0.2609, 0.7984, 0.8576], ["O", 0.6094, 0.0081, 0.1792], ["Ga", 0.8792, 0.3441, 0.6425], ["O", 0.6921, 0.4132, 0.0174], ["O", 0.9812, 0.9876, 0.9667], ["Hf", 0.0956, 0.6241, 0.1186], ["Hf", 0.1947, 0.1514, 0.3178], ["O", 0.8337, 0.9439, 0.4537]]}, "structure_after_r2scan": {"lattice_angstrom": [[10.994, -0.442, 0.256], [-0.442, 10.906, -0.008], [0.256, -0.008, 11.292]], "sites_fractional": [["O", 0.8924, 0.2837, 0.0719], ["O", 0.8957, 0.7943, 0.8554], ["Hf", 0.7041, 0.9683, 0.3023], ["N", 0.3199, 0.1399, 0.1733], ["Hf", 0.3917, 0.7605, 0.9894], ["O", 0.2839, 0.2249, 0.9277], ["N", 0.7156, 0.9947, 0.9039], ["O", 0.0751, 0.8081, 0.2508], ["O", 0.5481, 0.1814, 0.0233], ["Hf", 0.985, 0.9232, 0.1436], ["Ga", 0.763, 0.6962, 0.2793], ["Ga", 0.8917, 0.1059, 0.4828], ["O", 0.5264, 0.8039, 0.8238], ["O", 0.3572, 0.7736, 0.3983], ["Ga", 0.6194, 0.294, 0.9134], ["O", 0.8106, 0.3644, 0.27], ["O", 0.0636, 0.3134, 0.3041], ["Ga", 0.5888, 0.0156, 0.0202], ["Hf", 0.715, 0.0984, 0.7248], ["O", 0.0651, 0.6795, 0.764], ["O", 0.844, 0.0577, 0.1366], ["O", 0.8315, 0.8413, 0.2158], ["Hf", 0.5085, 0.6807, 0.4551], ["O", 0.1965, 0.4451, 0.8053], ["Hf", 0.4131, 0.9429, 0.4627], ["O", 0.8268, 0.6726, 0.4293], ["Hf", 0.1515, 0.0112, 0.5686], ["Hf", 0.1512, 0.5626, 0.6545], ["O", 0.3215, 0.9474, 0.6275], ["O", 0.4317, 0.9481, 0.9968], ["O", 0.0637, 0.1244, 0.4649], ["O", 0.0589, 0.0828, 0.2198], ["N", 0.0545, 0.8536, 0.5273], ["O", 0.5634, 0.0258, 0.4045], ["Hf", 0.1644, 0.7783, 0.3914], ["Ga", 0.7638, 0.5513, 0.551], ["O", 0.546, 0.2865, 0.2759], ["Ga", 0.6894, 0.2717, 0.359], ["Hf", 0.8633, 0.1285, 0.9686], ["Hf", 0.8761, 0.8132, 0.5472], ["Hf", 0.3295, 0.4156, 0.9226], ["O", 0.8874, 0.4445, 0.4974], ["Hf", 0.8863, 0.611, 0.824], ["N", 0.5135, 0.3979, 0.8469], ["O", 0.0942, 0.6248, 0.4964], ["Hf", 0.921, 0.2102, 0.2293], ["Hf", 0.0867, 0.8429, 0.8653], ["Hf", 0.3871, 0.8006, 0.7119], ["Hf", 0.8344, 0.4604, 0.1177], ["O", 0.7083, 0.6432, 0.8924], ["O", 0.965, 0.5511, 0.2316], ["O", 0.4893, 0.6594, 0.108], ["O", 0.2072, 0.9879, 0.939], ["O", 0.4155, 0.592, 0.9106], ["O", 0.3116, 0.209, 0.453], ["O", 0.3164, 0.65, 0.6348], ["O", 0.5737, 0.1879, 0.6921], ["O", 0.9708, 0.4571, 0.7347], ["N", 0.8577, 0.1786, 0.6292], ["O", 0.7358, 0.4299, 0.6824], ["O", 0.4378, 0.4149, 0.0835], ["O", 0.0123, 0.2414, 0.8798], ["Hf", 0.1428, 0.1274, 0.847], ["Ga", 0.2429, 0.2974, 0.5818], ["O", 0.5953, 0.5661, 0.5538], ["Hf", 0.5576, 0.3686, 0.666], ["O", 0.3929, 0.3883, 0.5891], ["O", 0.721, 0.591, 0.1607], ["Hf", 0.5779, 0.5477, 0.9935], ["O", 0.6039, 0.3342, 0.4832], ["O", 0.0838, 0.976, 0.7423], ["O", 0.2692, 0.7129, 0.1145], ["O", 0.1989, 0.1747, 0.6814], ["O", 0.7589, 0.2268, 0.8536], ["O", 0.447, 0.5404, 0.3477], ["O", 0.1836, 0.5878, 0.2896], ["O", 0.5075, 0.8266, 0.568], ["O", 0.0458, 0.7847, 0.0343], ["O", 0.6295, 0.7738, 0.3506], ["O", 0.243, 0.9715, 0.4045], ["Ga", 0.4532, 0.2541, 0.1474], ["Hf", 0.0406, 0.4791, 0.3852], ["O", 0.8189, 0.67, 0.6647], ["O", 0.7606, 0.9167, 0.6733], ["O", 0.3045, 0.3625, 0.2821], ["N", 0.9673, 0.5316, 0.9794], ["Hf", 0.341, 0.5419, 0.1947], ["O", 0.2141, 0.4867, 0.0614], ["Hf", 0.4379, 0.3623, 0.405], ["Ga", 0.3202, 0.0682, 0.0282], ["Hf", 0.7162, 0.8257, 0.8233], ["Ga", 0.0385, 0.4114, 0.8835], ["N", 0.7927, 0.1458, 0.3559], ["O", 0.1386, 0.4083, 0.5394], ["O", 0.2681, 0.7808, 0.8565], ["O", 0.6044, 0.9696, 0.1681], ["Ga", 0.876, 0.3478, 0.639], ["O", 0.692, 0.411, 0.0145], ["O", 0.991, 0.0095, 0.96], ["Hf", 0.0953, 0.6295, 0.1162], ["Hf", 0.2004, 0.1847, 0.3077], ["O", 0.8327, 0.943, 0.443]]}, "run_times": ["r²SCAN and HSE06 on the channel's crystal in our DFT code (4 atoms): 11 s on 16 vCPUs (Intel Xeon).", "melt, quench and vibrations of the glass with PET-MAD, 6 runs (102 atoms): 1,981 to 2,552 s each on 4 vCPUs (AMD EPYC).", "r²SCAN relaxation of the glass in our DFT code, 6 runs (102 atoms): 230 to 634 s each on 16 vCPUs (AMD EPYC, Intel Xeon).", "levels of the glass in our DFT code, once with HSE06 and twice with dielectric-dependent PBE0, 6 runs (102 atoms): 392 to 996 s each on 16 vCPUs (AMD EPYC, Intel Xeon).", "melt and quench of the insulator on the channel with PET-MAD, 10 runs (287 atoms): 788 to 1,872 s each on 16 vCPUs (AMD EPYC, Intel Xeon).", "r²SCAN relaxation of the stack in our DFT code, 10 runs (377 atoms): 470 to 1,149 s each on 16 vCPUs (AMD EPYC, Intel Xeon)."]}